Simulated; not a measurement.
{"formula": "Sr3In2P4", "space_group": "Pnnm", "property": "point defect", "of": {"defect": "In on Sr's site", "site": ["Sr", "2a", 0, 0, 0]}, "method": {"name": "r²SCAN+rVV10 supercell at one k-point, searched from several starting structures in PBEsol, corrected for its size, and set against HSE06's band edges", "program": "VASP 6.6.1, with our DFT code for the band edges and the permittivity, and pydefect 0.10.1 for the correction"}, "notes": ["Charges from +1 to −1 were calculated, in a supercell of 72 atoms whose images lie 11.0 Å apart. There, at one mean-value k-point, away from Γ, VASP relaxed twelve defect structures with PBEsol, and then, with r²SCAN+rVV10, the best at each charge that the defect held. A relaxation stops, often at its first step in the second functional, once it is predicted to gain under 4 meV more in the first or 8 meV in the second, and that gain is counted. One that runs out of steps may have up to 50 meV left. The size correction (after Kumagai and Oba) uses a static permittivity of 14.8 to 17.5 by axis. Of two sites it is on the one that is lowest at a charge of +1, by 0.38 eV in PBEsol. Its other charges were started only there, and on another site its levels may differ.", "Only the nearest neighbours are listed, so longer bonds may be left out."], "caution": "Some of these results are doubtful; see the notes after them.", "structure": {"cell": {"a": 6.849, "b": 16.289, "c": 4.297}, "sites": [["Sr", "2a", 0, 0, 0], ["Sr", "4g", 0.2883, 0.1985, 0], ["In", "4g", 0.1341, 0.4146, 0], ["P", "4g", 0.2388, 0.5676, 0], ["P", "4g", 0.2453, 0.8339, 0]], "relaxed_in": "r²SCAN+rVV10", "starting_structure": "a calculated one from the Materials Project"}, "values": {"host_band_gap_eV": 1.33, "stable_charges": null, "transition_levels": [{"charges": "+1/0", "above_valence_band_eV": null, "below_conduction_band_eV": null}, {"charges": "0/-1", "above_valence_band_eV": null, "below_conduction_band_eV": null}], "formation_energy_with_fermi_level_at_valence_band_top_eV": {"+1": 0.41, "0": null, "-1": 2.54}, "formation_energy_with_fermi_level_in_mid_gap_eV": null, "growth_for_these_energies": {"favours_the_defect": "most", "chemical_potentials_from_elements_at_0_K_eV": {"In": -0.49, "Sr": -2.4}, "in_equilibrium_with": ["solid SrIn₂P₂ from the Materials Project", "solid SrP₃ from the Materials Project"]}, "opposite_growth": {"chemical_potentials_from_elements_at_0_K_eV": {"In": -0.51, "Sr": -2.01}, "in_equilibrium_with": ["solid Sr₅In₂P₆ (structure by analogy)", "solid Sr₃InP₃ from the Materials Project"], "adds_to_formation_energy_eV": 0.41}, "unpaired_electrons": {"+1": 0, "0": 1, "-1": 0}}, "ground_state": {"method": "r²SCAN+rVV10", "program": "our DFT code", "energy_above_hull_meV_per_atom": 0, "magnetic_order": "none"}, "notes_on_the_results": {"notes": ["Aligned by the mean electrostatic potential, HSE06's valence-band top lies 0.27 eV below r²SCAN+rVV10's, and its conduction-band bottom 0.09 eV above r²SCAN+rVV10's, whose gap is 0.97 eV with the supercell's settings. Unless it is said below, a deep level stays put while those edges move, so its depth changes by that edge's shift.", "The charges' crossing (+1/−1) lies 1.07 eV above the valence-band top.", "At a charge of +1, it has 6 P at 2.81 to 3.06 Å and 4 In at 3.58 Å, where Sr had 6 P at 3.01 to 3.18 Å and 4 In at 3.58 Å. At a charge of −1, it has 6 P at 2.98 to 3.21 Å, 4 In at 3.56 Å and 2 Sr at 3.59 Å, where Sr had 6 P at 3.01 to 3.18 Å, 4 In at 3.58 Å and 1 Sr at 3.79 Å. At a charge of 0 the defect has the localised electron. 35% of its orbital is on one In. The In's 6 bonds to P, of 2.81 to 3.06 Å, lengthen by 0.08 Å.", "The following capture's numbers are only for information, and aren't settled, since the energy of one of its two charges isn't. At a charge of 0 the defect can capture a hole from the valence-band top, which frees 0.84 eV. The atoms then move, by 2.2 amu^½ Å in mass-weighted distance, and give 0.26 eV to phonons, so the emission peaks at 0.58 eV. Of that relaxation, 0.08 eV is the correction for the cell's size, mostly for the ions' polarisation beyond it. The motion and its forces are only those within the cell. By the forces that set off that motion, the phonons' mean energy is 27 meV, and so the Huang–Rhys factor is 9.4. That makes the band 0.20 eV wide at half its height in the cold, and 0.28 eV at 300 K. The two states' parabolas cross 0.33 eV up, which is the classical barrier to capture without light. Any error in HSE06's gap passes into these energies.", "At a charge of 0 the electron is loosely trapped. In our tests such ones came out up to 1.1 eV deeper than in HSE06, so that charge's energy and levels aren't settled. That charge may be the lowest in mid-gap, so the energy there isn't settled. A separate search, for the crystal's doping limits, found this defect lower, with a formation energy at the valence-band top of 2.29 eV at a charge of −1, though perhaps on another site. So a stable charge or a level may be missing or wrong here.", "These numbers aren't settled, and are only for information. The charges that came out stable are +1, 0 and −1. With the Fermi level at the valence-band top, the formation energy came out at 1.25 eV at a charge of 0. A localised carrier's energy is from an orbital of the distorted cell without it, and moves with its band edge from r²SCAN to HSE06. Counted from the valence-band top, the runs put the level (+1/0) at 0.84 eV and the level (0/−1) at 1.29 eV. In mid-gap the formation energy came out at 1.07 eV.", "The remaining notes are on the crystal's structure and ground state.", "Learned potentials relaxed some other structures of this formula and put them higher, and DFT didn't calculate them, so one may still be lower.", "At its size, the gap in r²SCAN+rVV10 is typically 20 to 40% too narrow, by our tests, and can be under half the real one."], "on_the_method": {"known_error": "This sort of defect wasn't checked systematically, but donors' levels deeper than 0.1 eV were 0.4 eV from measured ones on average, and anion vacancies' 0.6 eV; formation energies were 0.5 eV off for Schottky and Frenkel pairs, nearly all in halides, and a like calculation of neutral oxygen vacancies was 0.8 eV off."}}, "run_times": {"this_property": ["Our DFT code, r²SCAN single point, 2 runs (18 atoms): 14 s (24 k-points) and 25 s (84 k-points) on 4 vCPUs (AMD EPYC).", "Our DFT code, r²SCAN single point with band energies (18 atoms, 24 k-points, bands at 44 k-points): 10 s on 16 vCPUs (AMD EPYC).", "Our DFT code, r²SCAN single point with band energies (18 atoms, 24 k-points, bands at 4 k-points): 10 s on 4 vCPUs (AMD EPYC).", "Our DFT code, HSE06 single point (18 atoms, 30 k-points): 86 s on 32 vCPUs (AMD EPYC).", "Our DFT code, r²SCAN single point with band energies (18 atoms, 64 k-points, bands at 4 k-points): 21 s on 4 vCPUs (AMD EPYC).", "Our DFT code, r²SCAN DFPT Γ-point phonons, permittivity and Born charges with their ground state (18 atoms, 48 k-points, 234-point k-mesh for the density and further k-points of its own for the field's response): 3.0 min on 16 vCPUs (AMD EPYC).", "pydefect, finite-size charge corrections, 17 runs: 2 to 4 s each on 4 vCPUs (AMD EPYC), summing to 44 s.", "Its runs, timed or not, include those on the perfect crystal, and any on an element, but not those behind its hull of competing phases."]}}